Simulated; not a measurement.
{"formula": "Ta6WFe5", "space_group": "Cmmm", "property": "magnetic moments under pressure", "method": {"name": "r²SCAN, from cells of slightly less and more volume with the shape and atoms relaxed, at 0 K", "program": "dft", "known_error": "In our tests of r²SCAN on three strongly magnetic metals, the net moment's fall with pressure was within 12% of the measured one in two of them, but three times too small in YFe₂, and in 29 crystals whose d ln m/d ln V was 1 or more, another meta-GGA found no magnetic order in half, and typically differed by a factor of two in the rest."}, "notes": ["The values leave out spin–orbit coupling.", "The remaining notes are on the crystal's structure and ground state.", "r²SCAN puts the magnetic metals Cr, Fe and Co too low in energy beside many of their compounds, so one that has been made can seem unstable, most of all where that element is among its competing phases.", "r²SCAN can give a metal moments that are too large, or that the real one lacks, and can choose the wrong order."], "values": {"log_moment_slope_with_log_volume": 3.65, "hydrostatic_bulk_modulus_GPa": 204}, "structure": {"cell": {"a": 4.383, "b": 13.113, "c": 6.187}, "sites": [["Ta", "4k", 0, 0, 0.2561], ["Ta", "8n", 0, 0.3309, 0.2526], ["W", "2b", 0.5, 0, 0], ["Fe", "2c", 0.5, 0, 0.5], ["Fe", "4i", 0, 0.1685, 0], ["Fe", "4j", 0, 0.1675, 0.5]], "relaxed_in": "r²SCAN", "starting_structure": "a calculated one from the Alexandria database"}, "ground_state": {"method": "r²SCAN", "program": "dft", "energy_above_hull_meV_per_atom": 68, "magnetic_order": "ferromagnetic"}, "notes_on_the_results": {"notes": ["With 2% less and more volume (steps of 0.02 in ln V), and the shape and atoms relaxed, in the same magnetic order, the pressure changes by +4.39 and −3.78 GPa, which is a bulk modulus of 204 GPa. Each 1% of volume changes a by 0.33%, b by 0.33% and c by 0.33%.", "The integral of the spin density's size, which is 0.96 μB per atom, changes by −6.25% when squeezed and by +8.36% when stretched, so d ln m/d ln V is 3.65. The net moment changes by −0.154 and +0.335 μB per formula unit."]}, "run_times": {"this_property": ["r²SCAN relaxation in a fixed cell, 6 runs (12 atoms, 480 k-points, spin-polarised, 3 steps): 58 s to 2.0 min each on 16 vCPUs (Intel Xeon), summing to 8.0 min."]}}